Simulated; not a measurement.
{"formula": "NaErCl4", "space_group": "P2/c", "property": "effective masses", "method": {"name": "r²SCAN+rVV10 without spin–orbit coupling or phonons, as the bare bands' conductivity masses, averaged over each edge's carriers at 300 K", "program": "Our DFT code and BoltzTraP2 26.3.1"}, "notes": ["A carrier's mass is the harmonic mean over directions.", "The distance to the next band is the least at one k-point, among the states within 0.1 eV of the edge.", "Real 4f levels, which are left out, can lie within the gap, and then take the place of a band edge.", "Coordinates of k are in the reciprocal axes of the conventional cell.", "The remaining notes are on the crystal's structure and ground state.", "Er is calculated as trivalent, with its 4f electrons held in the core, so their moment and levels are left out. Its PAW file is pslibrary's, regenerated with an added f projector that was set by agreement with VASP.", "The gap in r²SCAN+rVV10 is usually too narrow, but the 4f levels that are left out, above all Pr's and Tb's, can really lie inside a wide gap, and make the real one narrower still."], "caution": "Some of these results are doubtful; see the notes after them.", "structure": {"cell": {"a": 6.23, "b": 7.557, "c": 6.673, "beta": 91.43}, "sites": [["Na", "2e", 0, 0.1447, 0.25], ["Er", "2f", 0.5, 0.6568, 0.25], ["Cl", "4g", 0.2476, 0.1209, 0.59], ["Cl", "4g", 0.2693, 0.3958, 0.0699]], "relaxed_in": "r²SCAN+rVV10", "starting_structure": "a calculated one from the Materials Project"}, "values": {"electron_mass_mₑ": 1.8, "electron_masses_by_direction_mₑ": {"at 4° from c": 1.1, "along b": 2.2, "at 4° from the normal to the bc plane": 3.2}, "electron_density_of_states_mass_mₑ": 2.7, "effective_density_of_conduction_states_at_300_K_per_cm3": 1.1e+20, "conduction_bottom_at": "near k = (0.05, 0, 0.44)", "distance_to_the_next_conduction_band_eV": 0.0, "hole_mass_mₑ": 5.1, "hole_masses_by_direction_mₑ": {"at 20° from a": 2.3, "at 20° from the normal to the ab plane": 10, "along b": 17}, "hole_density_of_states_mass_mₑ": 8.1, "effective_density_of_valence_states_at_300_K_per_cm3": 5.8e+20, "valence_top_at": "zone-boundary point k = (0, 0.5, 0)", "distance_to_the_next_valence_band_eV": 0.06}, "ground_state": {"method": "r²SCAN+rVV10", "program": "our DFT code", "energy_above_hull_meV_per_atom": 3, "magnetic_order_without_4f_moments": "none"}, "notes_on_the_results": {"on_the_method": {"known_error": "We have no test on bands as narrow as its holes', whose masses depend strongly on the functional, and whose real carriers often hop as small polarons."}}, "run_times": {"this_property": ["Our DFT code, r²SCAN+rVV10 single point with band energies, 6 runs (12 atoms, 36 k-points): from 6 s (bands at 176 k-points) to 14 s (bands at 320 k-points) on 16 vCPUs (AMD EPYC), summing to 66 s.", "Our DFT code, r²SCAN+rVV10 single point with band energies (12 atoms, 36 k-points, bands at 1 k-point): 4 s on 4 vCPUs (AMD EPYC).", "BoltzTraP2, band interpolation and Boltzmann transport (12 atoms, 9 bands, 731 irreducible k-points): 21 s on 4 vCPUs (Intel Xeon).", "Together these used 19 vCPU-minutes."]}}